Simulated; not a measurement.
{"formula": "Ba6SnO2", "space_group": "C2/m", "property": "Mössbauer parameters", "of": {"nucleus": "119Sn"}, "method": {"name": "r²SCAN+rVV10", "program": "dft", "known_error": "These runs use the DFT code's usual PAW data, as the ground state did."}, "notes": ["The parameters are for atoms at rest. Velocities are for the γ ray of 23.87 keV. The splitting has the sign of eQVzz, for the excited level's tabulated quadrupole moment Q of −132 mb (Stone, IAEA, INDC(NDS)-0833, 2021).", "The hyperfine field rests on the calculated magnetic order, leaves out its orbital and dipolar parts, and isn't given as a value. At Sb in Pd₂MnSb it was 15% too large (Phys. Rev. C 13, OSTI 7362589).", "The isomer shift is against CaSnO₃ or SnO₂, from the density at the nucleus by a straight line that is fitted to the measured shifts of 27 sites. How well it ranks similar crystals hasn't been tested.", "Spin–orbit coupling is left out, which can move the gradients at and beside Sn. In our tests it moved some heavy elements' by next to nothing, and Bi's in Bi₂Se₃ by over half.", "The gradients are those of the magnetic state, whose order, uneven filling of the orbitals or slight distortion can give a site a gradient or an asymmetry that the structure's symmetry forbids."], "caution": "The crystal's structure or ground state is in some doubt; see the notes after the results.", "structure": {"cell": {"a": 15.13, "b": 5.637, "c": 10.974, "beta": 128.05}, "sites": [["Ba", "4i", 0.009, 0, 0.3221], ["Ba", "4i", 0.2871, 0, 0.1337], ["Ba", "4i", 0.3363, 0, 0.7799], ["Sn", "2a", 0, 0, 0], ["O", "4i", 0.1989, 0, 0.8437]], "relaxed_in": "r²SCAN+rVV10", "starting_structure": "a calculated one from the Alexandria database"}, "values": {"sites": {"Sn": {"isomer_shift_mm_per_s": 1.98, "quadrupole_splitting_mm_per_s": 0.49, "Vzz_1e21_V_per_m2": -5.56, "asymmetry": 0.59, "Vzz_axis": "at 63° to its shortest bond (to Ba)", "contact_hyperfine_field_T": null}}}, "ground_state": {"method": "r²SCAN+rVV10", "program": "dft", "energy_above_hull_meV_per_atom": 110, "magnetic_order": "ferromagnetic", "kind_of_order_is_decided_in_this_method": false}, "notes_on_the_results": {"notes": ["At Sn the calculation gives a contact hyperfine field of +3.0 T, counted as positive along the crystal's net spin moment.", "The remaining notes are on the crystal's structure and ground state.", "The magnetic order is undecided, since no order with opposed spins was tried. DFT often gives a metal weak moments that the real one lacks, so this one's may not be real."]}, "run_times": {"this_property": ["r²SCAN+rVV10 single point with electric field gradients (9 atoms, 1,080 k-points, spin-polarised): 91 s on 16 vCPUs (Intel Xeon).", "r²SCAN+rVV10 single point with electric field gradients on a coarser k-mesh as a check (9 atoms, 576 k-points, spin-polarised): 63 s on 16 vCPUs (Intel Xeon).", "Together these used 41 vCPU-minutes."]}}